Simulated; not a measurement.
{"subject": "Diffusion of one W adatom on one layer of pseudomorphic Au on W(110)", "series": ["Adatoms on one layer of pseudomorphic Au on W(110), in which the adatom changes", "W adatoms on W(110), with a pseudomorphic cap beneath them, in which the cap changes"], "substrate": "The cell has Au₁₆W₄₈ and one adatom, in 10.95 × 10.95 Å at 109°, and is 22.2 Å high. It was cut from the bcc crystal (a = 3.162 Å in r²SCAN+rVV10), with close-packed rows along x, and its lowest 32 atoms are held. The added element's arrangement is a chosen model, begun on the sites that continue the metal's own stacking, and wasn't compared with others, such as mixed, clustered or misfitted ones. The clean slab was relaxed in each semilocal method, also from one random shake, after which it distorted by up to 0.51 Å in r²SCAN+rVV10 (which lowers the cell by 0.55 eV). Each method keeps its own lowest structure, and the others' began from r²SCAN+rVV10's. No other reconstruction was tried, whatever the real face does.", "method": {"r²SCAN+rVV10": "Plane-wave PAW in the DFT code, with a cutoff of 450 eV (the middle of a smooth one), 3 × 3 k-points centred on Γ, Gaussian smearing of 0.15 eV extrapolated to zero, and a dipole correction. Spin is collinear, with a free moment. Each site and saddle is converged to 0.03 eV/Å on DFT's own forces, and each saddle's DFT curvature along its path is negative or nearly zero, unless a doubt says otherwise. Forces had an SCF tolerance of 1e-6 eV an atom, which is looser than the default. Each energy had the default, and the program's search for lower electronic states.", "PBEsol": "Converged in the same way at its own lattice constant (-0.2%), with a cutoff of 420 eV. Its points began at r²SCAN+rVV10's, and it had no search of its own for other sites or paths.", "RPBE": "Converged in the same way at its own lattice constant (+1.1%), with a cutoff of 420 eV. Its points began at r²SCAN+rVV10's, and it had no search of its own for other sites or paths.", "search": "The learned potential PET-MAD-S v1.6.0 and then PET-OMat-S v1.0.0, corrected to this case's 29 r²SCAN+rVV10 points, proposed the structures. From 9 unlike places it found 1 site and traced 2 paths between sites, and 2 exchanges with one surface atom, of which DFT followed the lowest if it came within about 0.6 eV of the hops. Every energy here is DFT's, but which sites a saddle joins, and the stability of each point in other directions, rest on that corrected potential.", "left_out": "The energies have no zero-point or thermal part, and no spin–orbit coupling. The cell is neutral, and the surface has no defects but those named."}, "known_errors": ["No measurement on a strained, capped, alloyed or partly covered metal was compared. Against 87 measured barriers on flat faces, mostly of metals, r²SCAN+rVV10's median error is 26% (0.08 eV), more often too high than too low, which misses our mark of 20%. Between cases that share an adatom or a substrate and differ by over 0.1 eV, it has the right order in 169 of 186 pairs, with a mean error of 47% of the mean difference. The measurements have errors too, and those of different laboratories sometimes differ severalfold. On the 67 that all three have, the median errors are 25% in r²SCAN+rVV10, 26% in PBEsol and 19% in RPBE.", "Against 26 measured adsorption energies of metal atoms, nearly all on metals, r²SCAN+rVV10's median error is 26% (0.53 eV; always guessing the measured median gives 15%), and it binds too strongly in 21. That misses our mark of 10%.", "A harder search from other starts, begun on another potential, was made for 24 random cases of this sort. It changed none of 31 barriers by over 0.03 eV, and 2 more had a value in only one of the searches. Rearranged structures are only met by chance, and it met one over 0.1 eV below the usual search's lowest in 1 of those cases. In one its lowest site was 1.6 eV (20%) higher.", "In 15 random cases on flat metals, two more layers with a finer k-mesh and more vacuum changed barriers by a mean of 0.01 eV (2% of their mean size) and at most 0.03 eV, and adsorption energies by a mean of 0.04 eV (1% or less of their mean size) and at most 0.14 eV. In 1 case the larger cell gave no barrier. In one more the two cells' lowest sites were unlike structures, 2.8 eV apart.", "In 11 random cases on flat metals, a wider cell changed barriers by a mean of 0.01 eV (3% of their mean size) and at most 0.07 eV, and adsorption energies by a mean of 0.04 eV (1% of their mean size) and at most 0.11 eV. In one more the two cells' lowest sites were unlike structures, 1.1 eV apart."], "meanings": "An adsorption energy is from the clean slab and the free atom, and is negative where the atom binds. A barrier for hopping is the highest saddle on the lowest route that was found from the adatom's lowest site to a copy of it, less that site's energy. A structure counts as rearranged, and not as a site, if an atom of the slab has left its place, or if the adatom lies over 2 Å below where it would touch the slab from above (by covalent radii). In an exchange the adatom takes a surface atom's place, and that atom becomes the adatom. Its barrier also counts from the lowest site.", "doubts": ["Some of these results are doubtful; see the notes after them."], "energies_eV": {"barrier for hopping, in the easiest direction": {"r²SCAN+rVV10": 0.527, "PBEsol": 0.684, "RPBE": 0.476}, "barrier for exchange with a surface atom": {"r²SCAN+rVV10": 0.291, "PBEsol": 0.28, "RPBE": 0.135}, "adsorption energy": {"r²SCAN+rVV10": -3.494, "PBEsol": -4.057, "RPBE": -2.839}, "energy after an exchange, from the adatom's lowest site": {"r²SCAN+rVV10": -3.807}, "adsorption energy in the rearranged structure": {"r²SCAN+rVV10": -7.301}}, "agreement_between_methods": ["The barrier for hopping spans 0.208 eV among these 3 methods, or 37% of their mean size.", "The adsorption energy spans 1.218 eV among these 3 methods, or 35% of their mean size.", "Of the easiest hop and exchange, exchange is lower in r²SCAN+rVV10, PBEsol and RPBE.", "They agree on the sign of each energy that more than one of them gives."], "rates_per_second": {"about": "At 25, 100, 250 and 400 °C, for crossing one copy of that saddle from the site that its barrier counts from, by transition-state theory with no tunnelling or recrossing. Every method takes r²SCAN+rVV10's prefactors, which treat the adatom alone, on a held slab, as a quantum harmonic oscillator. The prefactors haven't been checked against measurements, and an error of 0.1 eV in a barrier changes a rate 49-fold at 25 °C and 5.6-fold at 400 °C.", "hopping, in the easiest direction": {"prefactor": "2.3e12, 2.3e12, 2.3e12, 2.3e12 (from vibrations of 1.8, 2.7 and 3.3 THz at the site, and 2.1 and 3.5 THz across the saddle)", "r²SCAN+rVV10": "2.8e3, 1.7e5, 1.9e7, 2.6e8", "PBEsol": "6.2e0, 1.3e3, 5.8e5, 1.7e7", "RPBE": "2.0e4, 8.4e5, 5.9e7, 6.2e8", "fastest_over_slowest": "3.3e3, 6.4e2, 1.0e2, 36"}, "exchange with a surface atom": {"prefactor": "2.3e12, 2.3e12, 2.3e12, 2.3e12 (assumed to be that for hopping in the easiest direction, so these rates may be tenfold off or more)", "note": "The barrier is under 3 kT from 250 °C in RPBE. The motion is then no longer by separate hops, and the rate is only a scale.", "r²SCAN+rVV10": "2.7e7, 2.7e8, 3.6e9, 1.5e10", "PBEsol": "4.2e7, 3.7e8, 4.5e9, 1.8e10", "RPBE": "1.2e10, 3.4e10, 1.1e11, 2.2e11", "fastest_over_slowest": "4.3e2, 1.3e2, 32, 15"}}, "routes_in_r²SCAN+rVV10": {"barrier for hopping, in the easiest direction": "Routes of this height span the whole plane. On the corrected potential one of them has 1 move, of 2.7 Å, and advances by (-2.7, 0.0) Å.", "barrier for exchange with a surface atom": "On the corrected potential the Au atom that is pushed out ends 2.9 Å from where the adatom was, along [001]."}, "sites_and_saddles_in_r²SCAN+rVV10": {"lowest site": {"place": "a long bridge (the lattice's own site)", "nearest_neighbours_A": "2 Au at 2.62, 1 Au at 2.76, 1 Au at 2.78", "height_over_the_clean_slab's_outermost_atom_A": 1.89, "most_displaced_atom_of_the_slab": "Au, by 0.22 Å", "adatom's_Bader_charge_e": 0.66, "adatom's_Hirshfeld_moment_muB": 3.23, "cell's_moment_muB": 2.95, "change_in_the_work_function_eV": -0.4, "atoms_around_the_adatom_A": "W 0.00 0.00 0.00; Au 1.06 1.46 -1.90; Au -1.02 -1.48 -1.91; Au -1.71 1.21 -1.79; Au 1.71 -1.21 -1.83; W -0.37 0.26 -4.22"}, "saddle of the hop": {"energy_over_the_lowest_site_eV": 0.527, "place": "a short bridge", "nearest_neighbours_A": "1 Au at 2.61, 1 Au at 2.62", "height_over_the_clean_slab's_outermost_atom_A": 2.13, "most_displaced_atom_of_the_slab": "Au, by 0.17 Å", "adatom's_Bader_charge_e": 0.52, "adatom's_Hirshfeld_moment_muB": 3.85, "cell's_moment_muB": 3.28, "change_in_the_work_function_eV": -0.52, "adatom's_rough_share_of_the_motion_along_the_path": 0.92, "atoms_around_the_adatom_A": "W 0.00 0.00 0.00; Au -0.50 1.31 -2.20; Au 0.53 -1.34 -2.19; Au 2.25 1.18 -2.03; Au -2.18 -1.36 -2.01; Au -3.22 1.18 -2.11; Au 3.29 -1.35 -2.12"}, "saddle of the exchange": {"energy_over_the_lowest_site_eV": 0.291, "nearest_neighbours_A": "1 Au at 2.50, 1 Au at 2.57, 1 Au at 2.68, 1 Au at 2.73", "height_over_the_clean_slab's_outermost_atom_A": 1.86, "most_displaced_atom_of_the_slab": "Au, by 1.43 Å, with its neighbours 1 W at 2.50, 1 Au at 2.69, 1 Au at 2.70 Å", "adatom's_Bader_charge_e": 0.8, "adatom's_Hirshfeld_moment_muB": 2.62, "cell's_moment_muB": 2.12, "change_in_the_work_function_eV": -0.26, "adatom's_rough_share_of_the_motion_along_the_path": 0.14, "atoms_around_the_adatom_A": "W 0.00 0.00 0.00; Au -1.35 -2.00 -0.65; Au 1.01 1.35 -1.94; Au -1.73 1.01 -1.78; Au 1.52 -1.32 -1.84; W -0.34 0.14 -4.18"}, "end of the exchange": {"energy_over_the_lowest_site_eV": -3.807, "nearest_neighbours_A": "1 W at 2.60, 1 W at 2.62, 1 W at 2.65, 1 Au at 2.66, 1 Au at 2.72, 1 Au at 2.74, 1 Au at 2.77, 1 Au at 2.78", "height_over_the_clean_slab's_outermost_atom_A": -0.29, "most_displaced_atom_of_the_slab": "Au, by 2.37 Å, with its neighbours 1 W at 2.66, 1 Au at 2.76, 1 Au at 2.84 Å", "place": "in the place of the atom that it pushed out", "adatom's_Bader_charge_e": 0.66, "adatom's_Hirshfeld_moment_muB": 0.0, "change_in_the_work_function_eV": -0.08, "atoms_around_the_adatom_A": "W 0.00 0.00 0.00; W 0.48 1.52 -2.04; W -1.33 -1.05 -2.00; W 1.38 -1.05 -2.00; Au -0.65 -1.21 2.28; Au -0.99 2.52 0.29; Au -2.71 -0.06 0.37; Au 2.74 -0.17 0.38; Au 0.92 -2.60 0.36; Au 1.74 2.36 0.33; Au -1.86 -2.70 0.29; W -2.26 1.49 -2.00; W 3.21 1.47 -1.99; W -0.41 -3.65 -2.00"}, "rearranged structure": {"energy_over_the_lowest_site_eV": -3.808, "nearest_neighbours_A": "1 W at 2.59, 1 W at 2.62, 1 W at 2.65, 1 Au at 2.66, 1 Au at 2.72, 1 Au at 2.74, 1 Au at 2.77, 1 Au at 2.78", "height_over_the_clean_slab's_outermost_atom_A": -0.3, "most_displaced_atom_of_the_slab": "Au, by 3.10 Å, with its neighbours 1 W at 2.66, 1 Au at 2.76, 1 Au at 2.84 Å", "adatom's_Bader_charge_e": 0.66, "adatom's_Hirshfeld_moment_muB": 0.0, "change_in_the_work_function_eV": -0.08, "atoms_around_the_adatom_A": "W 0.00 0.00 0.00; W 0.48 1.52 -2.04; W -1.33 -1.05 -2.00; W 1.38 -1.05 -2.00; Au -0.65 -1.21 2.28; Au -0.99 2.52 0.29; Au -2.71 -0.06 0.37; Au 2.74 -0.17 0.38; Au 0.92 -2.60 0.36; Au 1.74 2.36 0.33; Au -1.86 -2.70 0.29; W -2.26 1.49 -2.00; W 3.21 1.47 -1.99; W -0.41 -3.65 -2.00"}}, "clean_surface": {"work_function_eV": {"r²SCAN+rVV10": 5.0, "PBEsol": 5.05, "RPBE": 4.74}, "top_layer's_d_band_centre_from_the_Fermi_level_eV": {"r²SCAN+rVV10": {"Au": -4.29}}}, "free_atom": {"moment_muB": {"r²SCAN+rVV10": 6.0, "PBEsol": 6.0, "RPBE": 6.0}, "note": "Each is that method's lowest state, while the real atom has 4 unpaired electrons (by ASE's table)."}, "notes_on_the_results": {"doubts": ["r²SCAN+rVV10 converged on a lower minimum than the one given, which the search's last paths don't include, so it may have missed a lower site.", "The search met a structure in which the atom has gone beneath the surface, or displaced or reacted with its atoms, and which is 3.81 eV lower in r²SCAN+rVV10. So any barriers are those of a metastable adatom, and the barrier to that structure, which wasn't calculated, may be lower.", "The methods give the adatom unlike spins at its lowest site, with 3.2 μB in r²SCAN+rVV10, 2.1 μB in PBEsol and 3.1 μB in RPBE."]}, "run_times": ["r²SCAN+rVV10 relaxation of a bulk metal in the DFT code (1 atoms): 9 s on 8 vCPUs (AMD EPYC).", "r²SCAN+rVV10 relaxation of a clean slab (64 atoms): 449 s on 16 vCPUs (AMD EPYC).", "search for sites and paths on the learned potential PET-MAD-S v1.6.0 (65 atoms): 235 s on 8 vCPUs (AMD EPYC).", "r²SCAN+rVV10 single points that steer the search in the DFT code, 8 runs (65 atoms): 141 to 418 s each on 16 vCPUs (AMD EPYC, AMD EPYC 9755, AMD EPYC 9R45, Intel Xeon, Intel Xeon 6975P-C).", "search for sites and paths on the learned potential PET-OMat-S v1.0.0, corrected to the DFT points so far, 4 runs (65 atoms): 142 to 348 s each on 8 vCPUs (AMD EPYC).", "r²SCAN+rVV10 points that settle a minimum, and its search for lower states, in the DFT code, 4 runs (65 atoms): 409 to 728 s each on 16 vCPUs (AMD EPYC, Intel Xeon 6975P-C).", "r²SCAN+rVV10 points that settle a saddle, and its search for lower states, in the DFT code, 2 runs (65 atoms): 743 to 963 s each on 16 vCPUs (Intel Xeon, Intel Xeon 6975P-C).", "r²SCAN+rVV10 single point of a clean slab, with the search for lower states, in the DFT code (64 atoms): 470 s on 16 vCPUs (Intel Xeon).", "r²SCAN+rVV10 states of a free atom in the DFT code (1 atoms): 31 s on 8 vCPUs (AMD EPYC).", "r²SCAN+rVV10 single points for the adatom's vibrations in the DFT code, 2 runs (65 atoms): 654 to 728 s each on 16 vCPUs (Intel Xeon, Intel Xeon 6975P-C).", "PBEsol relaxation of a bulk metal in the DFT code (1 atoms): 8 s on 8 vCPUs (AMD EPYC).", "PBEsol relaxation of a clean slab, 2 runs (64 atoms): 27 to 216 s each on 16 vCPUs (AMD EPYC).", "PBEsol single point of a clean slab, with the search for lower states, in the DFT code (64 atoms): 218 s on 16 vCPUs (AMD EPYC).", "PBEsol states of a free atom in the DFT code (1 atoms): 13 s on 8 vCPUs (AMD EPYC).", "PBEsol points that settle a minimum, and its search for lower states, in the DFT code (65 atoms): 268 s on 16 vCPUs (AMD EPYC).", "PBEsol points that settle a saddle, and its search for lower states, in the DFT code, 2 runs (65 atoms): 541 to 605 s each on 16 vCPUs (AMD EPYC, Intel Xeon 6975P-C).", "RPBE relaxation of a bulk metal in the DFT code (1 atoms): 7 s on 8 vCPUs (AMD EPYC).", "RPBE relaxation of a clean slab, 2 runs (64 atoms): 28 to 196 s each on 16 vCPUs (AMD EPYC).", "RPBE single point of a clean slab, with the search for lower states, in the DFT code (64 atoms): 236 s on 16 vCPUs (AMD EPYC).", "RPBE states of a free atom in the DFT code (1 atoms): 13 s on 8 vCPUs (AMD EPYC).", "RPBE points that settle a minimum, and its search for lower states, in the DFT code (65 atoms): 559 s on 16 vCPUs (Intel Xeon).", "RPBE points that settle a saddle, and its search for lower states, in the DFT code, 2 runs (65 atoms): 694 to 941 s each on 16 vCPUs (AMD EPYC 9755)."]}